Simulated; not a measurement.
{"formula": "Ho2CF2", "space_group": "P-3m1", "property": "Bader charges", "method": {"name": "r²SCAN, with Bader's analysis of the density", "program": "our DFT code", "known_error": "In our tests on ten compounds of lanthanides with 4f in the core, our DFT code's charge on the lanthanide was 0.03 to 0.08 e higher than VASP's, and no other element's differed by more."}, "notes": ["A Bader charge is not an oxidation state: in a salt it's usually smaller, and in an alloy it also counts how the atoms share the space.", "Our own script averages the atoms' charges, and gives any maximum of the density on a bond between two like atoms of a non-metal or metalloid to those atoms.", "The remaining notes are on the crystal's structure and ground state.", "Ho is calculated as trivalent, with its 4f electrons held in the core, so their moment and levels are left out. Its PAW file is pslibrary's, regenerated with an added f projector that was set by agreement with VASP.", "The gap in r²SCAN is typically 20 to 30% too narrow, by our tests."], "structure": {"cell": {"a": 3.633, "c": 6.25}, "sites": [["Ho", "2d", "1/3", "2/3", 0.2144], ["C", "1a", 0, 0, 0], ["F", "2d", "1/3", "2/3", 0.6125]], "relaxed_in": "r²SCAN", "starting_structure": "a calculated one from the Materials Project"}, "values": {"mean_charges_e": {"Ho": 1.96, "C": -2.23, "F": -0.85}, "mean_basin_volumes_Å3": {"Ho": 14.0, "C": 18.9, "F": 12.3}}, "ground_state": {"method": "r²SCAN", "program": "our DFT code", "energy_above_hull_meV_per_atom": 0, "magnetic_order_without_4f_moments": "none"}, "run_times": {"this_property": ["Our DFT code, r²SCAN single point with Bader charges (5 atoms, 600 k-points): 8 s on 4 vCPUs (AMD EPYC)."]}}